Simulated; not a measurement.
{"formula": "C12H12AgK5N2O22S4", "space_group": "P-1", "property": "band gap", "method": {"name": "HSE06, without phonons or spin–orbit coupling, but for the values that name the coupling", "program": "dft", "known_error": "In our tests on 80 compounds of Cu or Ag, HSE06 missed the measured gap by 0.35 eV on average, and was usually too narrow."}, "notes": ["Coordinates of k are in the reciprocal axes of the conventional cell."], "caution": "The crystal's structure or ground state is in some doubt; see the notes after the results.", "structure": {"cell": {"a": 6.926, "b": 8.982, "c": 11.032, "alpha": 87.51, "beta": 84.58, "gamma": 77.68}, "sites": [["K", "1a", 0, 0, 0], ["K", "2i", 0.2406, -0.0082, 0.5296], ["K", "2i", 0.4131, 0.1178, 0.1944], ["Ag", "1c", 0, 0.5, 0], ["C", "2i", 0.2253, 0.5409, 0.598], ["C", "2i", 0.2182, 0.595, 0.7129], ["C", "2i", 0.3231, 0.3906, 0.5721], ["C", "2i", 0.312, 0.501, 0.805], ["C", "2i", 0.4054, 0.282, 0.6657], ["C", "2i", 0.3957, 0.3513, 0.7833], ["O", "2i", 0.0404, 0.1662, 0.3484], ["O", "2i", 0.0427, 0.2494, 0.1346], ["O", "2i", 0.0843, 0.808, 0.3645], ["O", "2i", 0.116, 0.593, 0.1596], ["O", "2i", 0.2158, 0.874, 0.7748], ["O", "2i", 0.2653, 0.4427, 0.3713], ["O", "2i", 0.3065, 0.8355, 0.1282], ["O", "2i", 0.3601, 0.1193, 0.9252], ["O", "2i", 0.4295, 0.2184, 0.4192], ["O", "2i", 0.4786, 0.1429, 0.651], ["O", "2i", 0.4625, 0.3327, 1.0111], ["N", "2i", 0.3388, 0.3485, 0.4488], ["H", "2i", 0.2057, 0.5106, 0.1981], ["H", "2i", 0.1706, 0.8392, 0.2981], ["H", "2i", 0.1577, 0.6136, 0.526], ["H", "2i", 0.0598, 0.7144, 0.335], ["H", "2i", 0.192, 0.6721, 0.1377], ["H", "2i", 0.3209, 0.5467, 0.8935], ["S", "2i", 0.0789, 0.7766, 0.7529], ["S", "2i", 0.4816, 0.2337, 0.9078]], "relaxed_in": "r²SCAN+rVV10", "starting_structure": "a measured one from the Crystallography Open Database"}, "values": {"band_gap_eV": 2.85, "gap_type": "direct", "valence_top_at": "zone-boundary point k = (0.5, 0, 0.5)", "conduction_bottom_at": "zone-boundary point k = (0.5, 0, 0.5)", "least_direct_gap_eV": 2.85, "band_gap_with_spin_orbit_eV": 2.84}, "ground_state": {"method": "r²SCAN+rVV10", "program": "dft", "energy_above_hull_meV_per_atom": 274, "band_gap_eV": 2.09, "magnetic_order": "none"}, "notes_on_the_results": {"notes": ["The conduction bands are as low at the zone-boundary point k = (0.5, 0.5, 0.5), to within 0.01 eV.", "The gap with spin–orbit coupling is HSE06's, less the 0.01 eV that the coupling takes from the gap in r²SCAN on this structure.", "The remaining notes are on the crystal's structure and ground state.", "Its volume ends 8% smaller than in the measured structure from which it began."]}, "run_times": {"this_property": ["HSE06 single point with band energies (58 atoms, 18 k-points, bands at 7 k-points): 58 s on 32 vCPUs (AMD EPYC).", "r²SCAN single point, 2 runs (58 atoms): 11 s (18 k-points) and 31 s (72 k-points) on 16 vCPUs (AMD EPYC).", "r²SCAN single point with band energies, 2 runs (58 atoms, 18 k-points): 22 s (bands at 32 k-points) and 41 s (bands at 96 k-points) on 16 vCPUs.", "r²SCAN+SOC single point with band energies (58 atoms, 18 k-points, with a search for the band edges over many further k-points): 49 s on 16 vCPUs (AMD EPYC).", "Together these used 72 vCPU-minutes.", "Of these, the runs added for a study of the band edges with spin–orbit coupling (methods run: r²SCAN, r²SCAN+SOC) used 41 vCPU-minutes.", "A calculation may also rest on runs that weren't added for it."]}}